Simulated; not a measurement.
{"formula": "Mn2Al3", "space_group": "P4_132", "property": "altermagnetism and spin splitting", "method": {"name": "r²SCAN", "program": "dft", "known_error": "Its classing of a given order agreed with a second analysis for all 137 antiferromagnets in our tests, so it is as sure as the calculated order and structure."}, "notes": ["The remaining notes are on the crystal's structure and ground state.", "r²SCAN can give a metal moments that are too large, or that the real one lacks, and can choose the wrong order."], "caution": "The crystal's structure or ground state is in some doubt; see the notes after the results.", "structure": {"cell": {"a": 6.538}, "sites": [["Mn", "8c", 0.0638, 0.0638, 0.0638], ["Al", "12d", 0.125, 0.2011, 0.4511]], "relaxed_in": "r²SCAN", "starting_structure": "a calculated one from the Materials Project"}, "values": {"is_altermagnet": false, "largest_spin_moment_within_a_sphere_μB": 2.67, "best_other_order_less_best_altermagnet_meV_per_magnetic_atom": -73}, "ground_state": {"method": "r²SCAN", "program": "dft", "energy_above_hull_meV_per_atom": 92, "magnetic_order": "antiferromagnetic"}, "notes_on_the_results": {"notes": ["In the calculated order, spins are opposed in 2/3 of the Mn–Mn pairs at 2.45 Å. The real crystal's pattern can be another.", "It isn't an altermagnet, since a translation takes one spin's atoms to the other's, which makes the two spins' bands the same at every k-point. Of the orders that were searched, the best altermagnet lies 73 meV per Mn higher. That compares the best order of each sort on the structure and k-points of the search's rougher runs, and so leaves out what each gains by relaxing.", "The remaining notes are on the crystal's structure and ground state.", "In its magnetic order, a distortion strains the crystal by up to 0.9% and shifts atoms by up to 0.04 Å, which is averaged out in the structure that is given."]}}